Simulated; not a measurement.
{"material": "perovskite KTaO₃ with 2 Nb for Ta in 8 formula units, with its cations in a quasi-random order, stress-free", "wanted": "its permittivity, soft modes and gap, as a capacitor's dielectric", "series": ["perovskite KTaO₃ with n times 1 Nb for Ta, with its cations in a quasi-random order, stress-free: the share changes"], "method": "Plane-wave PAW DFT in VASP 6.6.1 (a patched build, r10), at 0 K and without spin, in a neutral periodic cell, K₈Ta₆Nb₂O₂₄. It has a cutoff of 600 eV, mostly the GW potentials, a correction for Pulay stress, and 8 k-points, moved a quarter of a step off Γ. Its cations' order is the one in that cell whose pair correlations are nearest to a random alloy's. The learned potential PET-MAD searched for distortions from 34 shaken starts, and PBEsol relaxed its lowest 2 minima and went on from the lowest. As the cell repeats, its added Nb atoms form endless rows of sites under 4 Å apart. Each functional relaxed the atoms and the lattice itself, and went on downhill wherever a vibration at Γ was unstable, alone or with a strain, whose stiffness was taken from the learned potential. So only distortions with this cell's period were tried. Force constants are by central differences: along all 117 directions in PBEsol, and along the soft and polar ones (20 in r²SCAN+rVV10 and 22 in the LDA) in the others, with PBEsol's between the rest. Optical permittivities and Born charges are by perturbation theory, which VASP doesn't have for meta-GGAs. So each permittivity that is labelled r²SCAN+rVV10 has that functional's structure and forces, but PBEsol's optical part and Born charges on that structure. For fields of 1 MV/cm, the atoms are relaxed at fixed strain under the field's forces on their zero-field Born charges, with the symmetry that the field leaves. Gaps are on a finer mesh through Γ. A hybrid's is for the r²SCAN+rVV10 structure, as PBEsol's gap there plus the hybrid's change from it on a coarse mesh. The dielectric-dependent hybrid is PBE0 with its share of exact exchange set to 1 over PBEsol's mean optical permittivity there.", "definitions": "Permittivities are relative and at fixed strain, for one domain with classical ions at 0 K, and have no part from moving walls, hopping defects or carriers. a, b and c are the conventional axes of the ideal perovskite structure, as this cell deforms them. Where it shears them, values along a, b and c are along the three perpendicular directions that lie nearest to them. A mean is a third of the trace. A numerical range is for every force constant being 0.1 eV/Å² stiffer or softer, and a permittivity is given as over a value where a direction that carries a dipole is too flat to resolve. The permittivity between two fields is the change in electric displacement over the change in field, each applied to the relaxed cell. An axis's soft mode is the lowest transverse vibration that gives at least a tenth of the ions' permittivity along it, or else the one that gives most. Where several give about a tenth, a slight change in the forces can change which that is. A negative frequency is an imaginary one. A polar distortion is one that allows a polarisation which the ions on their ideal sites wouldn't, and may be only a dopant's off-centring. Shifts are from the nearest ideal sites, less the anions' mean shift. Their polarisation has no part from the electrons, and includes that of the atoms that move around a dopant or vacancy, which isn't ferroelectricity. Space groups hold within 0.012 Å, and coordinations are Hoppe's effective ones. A cell's framework is the bonds of the cations on Ta's sites, up to 1.3 times each one's mean length. The cell counts as its phase while it keeps most of the ideal framework's bonds, gains few others, and keeps roughly its shape, so it may be tilted, distorted, or rebuilt around a dopant.", "known_errors": ["Against measurements, where the first method is judged by marks that were set beforehand. In these checks alone, a cell with any polar distortion counts as having a 1/ε of 0, since none of the measured crystals is ferroelectric.", "1/ε of titanates and KTaO₃ at room temperature, in r²SCAN+rVV10, PBEsol and the LDA: 5 values are off by a mean 46%, 61% and 32%, or with signs −43%, −61% and −12% (mark 20%). That misses. Scored again afterwards, with each polar cell's own permittivity: 5 values are off by a mean 36%, 42% and 32%, or with signs −33%, −41% and −12%.", "1/ε of rutile, titanates and BaZrO₃ under 50 K, in r²SCAN+rVV10, PBEsol and the LDA: 6 values are off by a mean 32%, 49% and 31%, or with signs −27%, −49% and −2.7% (mark 20%). That misses.", "1/ε between undoped oxides or their axes, in r²SCAN+rVV10, PBEsol and the LDA: 20 changes are off by 23%, 24% and 26% of their mean size (mark 50%); the sign is right in 20, 20 and 20 of 20 (mark 80%). That passes. Scored again afterwards, with each polar cell's own permittivity: 20 changes are off by 24%, 26% and 26% of their mean size; the sign is right in 20, 19 and 20 of 20.", "1/ε with doping or alloying, in rutile, perovskites and MgO, where Al in rutile has only a sign, in r²SCAN+rVV10, PBEsol and the LDA: 7 changes are off by 132%, 122% and 136% of their mean size (mark 50%); the sign is right in 8, 5 and 7 of 10 (mark 80%). That misses. Scored again afterwards, with each polar cell's own permittivity: 7 changes are off by 62%, 72% and 63% of their mean size; the sign is right in 8, 6 and 7 of 10.", "Whether a crystal, alloy or strained film is ferroelectric when cold, in r²SCAN+rVV10, PBEsol and the LDA: it's right in 17, 15 and 17 of 19 (mark 80%). That passes.", "SrTiO₃'s permittivity between ±1 MV/cm at room temperature, from a fit that is probably extrapolated, and which of two directions in rutile a field lowers more, in r²SCAN+rVV10, PBEsol and the LDA: 1 value is off by 39%, 54% and 17%, or with signs 39%, 54% and 17% (mark 30%); the sign is right in 1, 1 and 1 of 1 (mark 100%). That misses.", "Undoped oxides' soft modes at room temperature, in r²SCAN+rVV10, PBEsol and the LDA: 11 values are off by a mean 17%, 27% and 15%, or with signs −14%, −27% and −9% (mark 15%). That misses.", "Undoped oxides' lattice constants at room temperature, in r²SCAN+rVV10, PBEsol and the LDA: 12 values are off by a mean 0.2%, 0.3% and 1.2%, or with signs −0.2%, −0.3% and −1.2% (mark 0.5%). That passes.", "Undoped oxides' optical permittivity, which for the first method is PBEsol's on its structure, in r²SCAN+rVV10, PBEsol and the LDA: 7 values are off by a mean 15%, 16% and 15%, or with signs 15%, 16% and 15% (mark 10%). That misses.", "Undoped oxides' gaps, mostly optical ones, in HSE06, the dielectric-dependent hybrid, r²SCAN+rVV10, PBEsol and the LDA: 18 values are off by a mean 8%, 6%, 29%, 42% and 40%, or with signs −2.6%, 3.0%, −29%, −42% and −40% (mark 10%); 11 changes are off by 38%, 20%, 38%, 48% and 43% of their mean size (mark 50%); the sign is right in 10, 11, 10, 9 and 10 of 11 (mark 80%). That passes.", "A ferroelectric cell's permittivity is that of one frozen domain. So a dopant or strain that makes it more polar can lower it here, and yet raise it at room temperature, by bringing the Curie point nearer. No such permittivity has a check against measurements.", "A finer k-mesh moved a soft mode's force constant by up to 0.1 eV/Å² in rutile, anatase and SrTiO₃, which is about 3% of a permittivity of 100, and 30% of one of 1,000. Equivalent axes can differ by as much. Four cases were repeated whole on finer meshes, which moved their gaps by under 1%.", "In the first 63 repeats in Quantum ESPRESSO, with other potentials, PBEsol's 1/ε differed by a median 3%. Soft crystals differed more: KTaO₃'s permittivity was about 330 here and 2,500 there, and BaO's 109 and 75.", "A doped cell is one arrangement, and not an average over them. So the arrangement, and the cell's shape, can decide the sign of a change, and of a trend with the share.", "The learned potential slightly favours polar forms. Of the first 135 cells that were searched again from another seed, two ended lower, by 1 and 4 meV per formula unit. "], "doubts": ["Some of these results are doubtful; see the notes after them."], "static_permittivity_along_a_b_c": {"r²SCAN+rVV10": [249, 249, 153], "PBEsol": [233, 233, 158], "LDA": [700, 700, 144]}, "optical_permittivity_along_a_b_c": {"PBEsol on the r²SCAN+rVV10 structure": [5.6, 5.6, 5.49], "PBEsol": [5.58, 5.58, 5.49], "LDA": [5.67, 5.67, 5.58]}, "along b (the most polarisable axis in PBEsol)": {"static_permittivity's_numerical_range": {"r²SCAN+rVV10": [230, 271], "PBEsol": [216, 253], "LDA": [550, 970]}}, "its_share_of_the_ions'_permittivity": {"r²SCAN+rVV10": [0.5, 0.5, 0.61], "PBEsol": [0.53, 0.53, 0.59], "LDA": [0.79, 0.79, 0.28]}, "the_cell's_lowest_and_highest_optical_vibration_per_cm": {"PBEsol": [58, 913]}, "gap_eV": {"r²SCAN+rVV10": 2.48, "PBEsol": 2.03, "LDA": 1.94, "HSE06": 3.44, "dielectric-dependent hybrid": 3.59}, "dielectric-dependent_hybrid's_share_of_exact_exchange": 0.18, "space_group": {"r²SCAN+rVV10": "Cm, with a polar distortion", "PBEsol": "Cm, with a polar distortion", "LDA": "P4mm, with a polar distortion"}, "a_b_c_A": {"r²SCAN+rVV10": [3.984, 3.984, 3.99], "PBEsol": [3.988, 3.988, 3.993], "LDA": [3.956, 3.956, 3.961]}, "angles_deg": {"r²SCAN+rVV10": [90.0, 90.0, 90.0], "PBEsol": [90.0, 90.0, 90.0], "LDA": [90.0, 90.0, 90.0]}, "volume_per_formula_unit_A3": {"r²SCAN+rVV10": 63.33, "PBEsol": 63.5, "LDA": 61.99}, "mean_polar_shift_of_Ta_along_a_b_c_A": {"r²SCAN+rVV10": [-0.023, 0.023, -0.023], "PBEsol": [-0.027, 0.027, -0.028], "LDA": [0.0, 0.0, -0.017]}, "mean_angle_at_the_anions_that_join_octahedra_deg": {"r²SCAN+rVV10": 177.2, "PBEsol": 176.9, "LDA": 178.8}, "what_explains_them_in_r²SCAN+rVV10": {"by_element": {"K": {"mean_bond_A": 2.818, "shortest_bond_A": 2.789, "coordination": 12.0, "largest_shift_A": 0.03, "mean_PBEsol_born_charge_along_a_b_c_e": [1.15, 1.15, 1.15]}, "Nb": {"mean_bond_A": 1.98, "shortest_bond_A": 1.89, "coordination": 5.7, "largest_shift_A": 0.11, "mean_PBEsol_born_charge_along_a_b_c_e": [8.62, 8.62, 8.32]}, "Ta": {"mean_bond_A": 1.991, "shortest_bond_A": 1.948, "coordination": 6.0, "largest_shift_A": 0.05, "mean_PBEsol_born_charge_along_a_b_c_e": [8.81, 8.81, 8.65]}, "O": {"largest_shift_A": 0.01, "mean_PBEsol_born_charge_along_a_b_c_e": [-3.3, -3.3, -3.24]}}, "framework's_bonds": {"ideal": 48, "lost": 0, "new": 0}, "valence_edge": {"over_the_mean_potential_at_the_oxygen_cores_eV": 122.27, "elements'_shares": {"O": 1.0}}, "conduction_edge": {"over_the_mean_potential_at_the_oxygen_cores_eV": 124.75, "elements'_shares": {"Ta": 0.6, "Nb": 0.32, "O": 0.05}}}, "changes": {"from": "perovskite KTaO₃, stress-free", "1000 over the mean static permittivity": {"r²SCAN+rVV10": 0.1, "PBEsol": 1.8, "LDA": -4.2, "methods_agree_on_the_sign": "no"}, "the gap, in eV": {"r²SCAN+rVV10": -0.14, "PBEsol": -0.09, "LDA": -0.16, "HSE06": -0.14, "dielectric-dependent hybrid": -0.17, "methods_agree_on_the_sign": "yes"}}, "r²SCAN+rVV10_structure": {"cell_A": [[7.968, -0.001, 0.001], [-0.001, 7.968, -0.001], [0.001, -0.001, 7.98]], "fractional_positions": {"K": "0.9994 0.0008 0.9987; 0.9994 0.0008 0.4987; 0.9991 0.5009 0.9985; 0.9991 0.5009 0.4985; 0.4990 0.0010 0.9989; 0.4990 0.0010 0.4989; 0.4992 0.5006 0.9987; 0.4992 0.5006 0.4987", "Nb": "0.2458 0.2542 0.2399; 0.2458 0.2542 0.7399", "Ta": "0.2493 0.7538 0.2488; 0.2493 0.7538 0.7488; 0.7462 0.2507 0.2488; 0.7462 0.2507 0.7488; 0.7492 0.7508 0.2484; 0.7492 0.7508 0.7484", "O": "0.2515 0.2485 0.0032; 0.0014 0.2490 0.2523; 0.2510 0.9983 0.2524; 0.2515 0.2485 0.5032; 0.0014 0.2490 0.7523; 0.2510 0.9983 0.7524; 0.2505 0.7482 0.0014; 0.0006 0.7488 0.2508; 0.2510 0.4986 0.2523; 0.2505 0.7482 0.5014; 0.0006 0.7488 0.7508; 0.2510 0.4986 0.7523; 0.7518 0.2495 0.0014; 0.5017 0.2490 0.2524; 0.7512 0.9993 0.2508; 0.7518 0.2495 0.5014; 0.5017 0.2490 0.7524; 0.7512 0.9993 0.7508; 0.7504 0.7496 0.0006; 0.5007 0.7488 0.2508; 0.7512 0.4994 0.2508; 0.7504 0.7496 0.5006; 0.5007 0.7488 0.7508; 0.7512 0.4994 0.7508"}}, "notes_on_the_results": {"doubts": ["In the LDA a vibration that carries a dipole is so soft that the static permittivity along b (the most polarisable axis in PBEsol) is uncertain by more than 20%.", "The functionals differ more than twofold on the static permittivity along b (the most polarisable axis in PBEsol).", "The functionals differ more than twofold on the polarisation of its ions' shifts, so their static permittivities are for different states.", "In r²SCAN+rVV10 and PBEsol a field of 1 MV/cm seems to switch the cell to another polarisation or form, which may even lie slightly lower, so the permittivity between the fields includes that jump, and may not be reversible.", "In r²SCAN+rVV10, PBEsol and the LDA the cell is polar, so its permittivity may be a frozen ferroelectric's, and far from that at room temperature."]}, "run_times": ["a search with the learned potential PET-MAD, 3 runs (20 to 40 atoms): 94 to 324 s each on 16 vCPUs (AMD EPYC).", "PBEsol relaxation in VASP, 3 runs (40 atoms): 483 to 662 s each on 32 vCPUs (AMD EPYC, Intel Xeon).", "PBEsol forces on displaced atoms in VASP, 4 runs (40 atoms): 1,093 to 1,480 s each on 32 vCPUs (AMD EPYC, Intel Xeon).", "r²SCAN+rVV10 relaxation in VASP (40 atoms): 2,663 s on 32 vCPUs (AMD EPYC).", "PBEsol permittivity and Born charges by perturbation theory in VASP, 2 runs (40 atoms): 1,459 to 2,305 s each on 32 vCPUs (AMD EPYC, Intel Xeon).", "r²SCAN+rVV10 forces on displaced atoms in VASP, 3 runs (40 atoms): 852 to 1,167 s each on 32 vCPUs (AMD EPYC).", "r²SCAN+rVV10 relaxation under constant forces in VASP, 4 runs (40 atoms): 897 to 1,394 s each on 32 vCPUs (AMD EPYC, Intel Xeon).", "r²SCAN+rVV10 levels on a fine mesh in VASP (40 atoms): 902 s on 32 vCPUs (AMD EPYC).", "PBEsol relaxation under constant forces in VASP, 2 runs (40 atoms): 733 to 786 s each on 32 vCPUs (AMD EPYC, Intel Xeon).", "PBEsol levels on a fine mesh in VASP, 2 runs (40 atoms): 618 to 678 s each on 32 vCPUs (AMD EPYC).", "LDA relaxation in VASP (40 atoms): 824 s on 32 vCPUs (AMD EPYC).", "LDA forces on displaced atoms in VASP, 2 runs (40 atoms): 257 to 522 s each on 32 vCPUs (AMD EPYC, Intel Xeon).", "LDA permittivity and Born charges by perturbation theory in VASP (40 atoms): 1,460 s on 32 vCPUs (AMD EPYC).", "LDA relaxation under constant forces in VASP (40 atoms): 655 s on 32 vCPUs (AMD EPYC).", "LDA levels on a fine mesh in VASP (40 atoms): 686 s on 32 vCPUs (AMD EPYC).", "HSE06 single point in VASP, 3 runs (20 to 40 atoms): 338 to 3,210 s each on 32 vCPUs (AMD EPYC).", "dielectric-dependent hybrid single point in VASP (40 atoms): 1,017 s on 32 vCPUs (AMD EPYC).", "PBEsol relaxation in VASP, 8 runs (20 atoms): 113 to 534 s each on 16 vCPUs (AMD EPYC, Intel Xeon).", "PBEsol forces on displaced atoms in VASP, 3 runs (20 atoms): 520 to 854 s each on 16 vCPUs (AMD EPYC).", "r²SCAN+rVV10 relaxation in VASP, 3 runs (20 atoms): 527 to 1,376 s each on 16 vCPUs (AMD EPYC, Intel Xeon).", "PBEsol permittivity and Born charges by perturbation theory in VASP, 3 runs (20 atoms): 509 to 769 s each on 16 vCPUs (AMD EPYC).", "r²SCAN+rVV10 forces on displaced atoms in VASP, 4 runs (20 atoms): 503 to 906 s each on 16 vCPUs (AMD EPYC, Intel Xeon).", "LDA relaxation in VASP, 4 runs (20 atoms): 279 to 500 s each on 16 vCPUs (AMD EPYC, Intel Xeon).", "LDA forces on displaced atoms in VASP, 3 runs (20 atoms): 144 to 559 s each on 16 vCPUs (AMD EPYC).", "PBEsol levels on a fine mesh in VASP, 2 runs (20 atoms): 189 to 246 s each on 16 vCPUs (AMD EPYC).", "r²SCAN+rVV10 relaxation under constant forces in VASP, 2 runs (20 atoms): 735 to 1,046 s each on 16 vCPUs (AMD EPYC).", "PBEsol relaxation under constant forces in VASP, 2 runs (20 atoms): 197 to 232 s each on 16 vCPUs (AMD EPYC).", "LDA permittivity and Born charges by perturbation theory in VASP (20 atoms): 540 s on 16 vCPUs (AMD EPYC).", "LDA relaxation under constant forces in VASP, 2 runs (20 atoms): 206 to 483 s each on 16 vCPUs (AMD EPYC)."]}